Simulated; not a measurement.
{"formula": "Sm4Pd10In21", "space_group": "C2/m", "property": "electric field gradients and quadrupole couplings", "method": {"name": "r²SCAN", "program": "our DFT code", "known_error": "In our tests on 74 crystals, 83 quadrupole couplings of various elements lay typically 10% from the measured ones, and within 25% four times in five, though small ones can be far off."}, "notes": ["The gradients are for atoms at rest. Vzz is the tensor's principal value of largest size. A coupling is the size of eQVzz/h, for the isotope's tabulated quadrupole moment Q (Stone, IAEA, INDC(NDS)-0833, 2021). A site's number counts its element's sites in the structure's order.", "Spin–orbit coupling is left out, which can move the gradients at and beside In. In our tests it moved some heavy elements' by next to nothing, and Bi's in Bi₂Se₃ by over half.", "In our tests on five metals of lanthanides with 4f in the core, each relaxed in both codes, our DFT code's and VASP's gradients at atoms other than the lanthanide and Pt differed by up to a quarter, and small ones and their asymmetries by more.", "Any hyperfine field from the 4f moments of Sm is left out.", "The remaining notes are on the crystal's structure and ground state.", "Sm is calculated as trivalent, with its 4f electrons held in the core, so their moment and levels are left out. Its PAW file is pslibrary's, regenerated with an added f projector that was set by agreement with VASP."], "caution": "Some of these results are doubtful; see the notes after them.", "structure": {"cell": {"a": 23.201, "b": 4.487, "c": 17.309, "beta": 124.62}, "sites": [["Sm", "4i", 0.2702, 0, 0.6735], ["Sm", "4i", 0.3779, 0, 0.1685], ["Pd", "4i", 0.0059, 0, 0.687], ["Pd", "4i", 0.1535, 0, 0.3872], ["Pd", "4i", 0.2493, 0, 0.8848], ["Pd", "4i", 0.3627, 0, 0.3941], ["Pd", "4i", 0.4752, 0, 0.8894], ["In", "2a", 0, 0, 0], ["In", "4i", 0.0425, 0, 0.8674], ["In", "4i", 0.1016, 0, 0.4968], ["In", "4i", 0.1163, 0, 0.2056], ["In", "4i", 0.1306, 0, 0.6984], ["In", "4i", 0.2012, 0, 1.0002], ["In", "4i", 0.2493, 0, 0.2067], ["In", "4i", 0.2981, 0, 0.4956], ["In", "4i", 0.3837, 0, 0.9478], ["In", "4i", 0.4362, 0, 0.7038], ["In", "4i", 0.4893, 0, 0.4065]], "relaxed_in": "r²SCAN", "starting_structure": "a measured one from the Crystallography Open Database"}, "values": {"sites": {"Sm1": {"Vzz_1e21_V_per_m2": null}, "Sm2": {"Vzz_1e21_V_per_m2": null}, "Pd1": {"Vzz_1e21_V_per_m2": -2.63, "asymmetry": 0.49, "isotope": "105Pd", "quadrupole_coupling_size_MHz": 42.0, "highest_NQR_line_MHz": 12.1}, "Pd2": {"Vzz_1e21_V_per_m2": -1.22, "asymmetry": 0.96, "isotope": "105Pd", "quadrupole_coupling_size_MHz": 19.5, "highest_NQR_line_MHz": 5.19}, "Pd3": {"Vzz_1e21_V_per_m2": -1.74, "asymmetry": 0.87, "isotope": "105Pd", "quadrupole_coupling_size_MHz": 27.8, "highest_NQR_line_MHz": 7.52}, "Pd4": {"Vzz_1e21_V_per_m2": 1.43, "asymmetry": 0.6, "isotope": "105Pd", "quadrupole_coupling_size_MHz": 22.8, "highest_NQR_line_MHz": 6.44}, "Pd5": {"Vzz_1e21_V_per_m2": 0.8, "asymmetry": 0.34, "isotope": "105Pd", "quadrupole_coupling_size_MHz": 12.7, "highest_NQR_line_MHz": 3.73}, "In1": {"Vzz_1e21_V_per_m2": 10.5, "asymmetry": 0.44, "Vzz_axis": "at 87° to its shortest bond (to Pd)", "isotope": "115In", "quadrupole_coupling_size_MHz": 196, "highest_NQR_line_MHz": 32.2}, "In2": {"Vzz_1e21_V_per_m2": -5.34, "asymmetry": 0.95, "Vzz_axis": "towards a neighbouring In", "isotope": "115In", "quadrupole_coupling_size_MHz": 99.7, "highest_NQR_line_MHz": 15.3}, "In3": {"Vzz_1e21_V_per_m2": -9.41, "asymmetry": 0.72, "Vzz_axis": "towards a neighbouring Pd", "isotope": "115In", "quadrupole_coupling_size_MHz": 176, "highest_NQR_line_MHz": 28.0}, "In4": {"Vzz_1e21_V_per_m2": 4.86, "asymmetry": 0.73, "Vzz_axis": "at 55° to its shortest bond (to Pd)", "isotope": "115In", "quadrupole_coupling_size_MHz": 90.7, "highest_NQR_line_MHz": 14.4}, "In5": {"Vzz_1e21_V_per_m2": -5.09, "asymmetry": 0.83, "Vzz_axis": "at 36° to its shortest bond (to Pd)", "isotope": "115In", "quadrupole_coupling_size_MHz": 95.0, "highest_NQR_line_MHz": 14.9}, "In6": {"Vzz_1e21_V_per_m2": 7.94, "asymmetry": 0.59, "Vzz_axis": "along a", "isotope": "115In", "quadrupole_coupling_size_MHz": 148, "highest_NQR_line_MHz": 24.0}, "In7": {"Vzz_1e21_V_per_m2": 9.34, "asymmetry": 0.41, "Vzz_axis": "at 87° to its shortest bond (to Pd)", "isotope": "115In", "quadrupole_coupling_size_MHz": 174, "highest_NQR_line_MHz": 28.7}, "In8": {"Vzz_1e21_V_per_m2": 3.29, "asymmetry": 0.77, "Vzz_axis": "at 26° to its shortest bond (to Pd)", "isotope": "115In", "quadrupole_coupling_size_MHz": 61.4, "highest_NQR_line_MHz": 9.72}, "In9": {"Vzz_1e21_V_per_m2": -16.8, "asymmetry": 0.73, "Vzz_axis": "towards a neighbouring Pd", "isotope": "115In", "quadrupole_coupling_size_MHz": 313, "highest_NQR_line_MHz": 49.9}, "In10": {"Vzz_1e21_V_per_m2": 5.72, "asymmetry": 0.35, "Vzz_axis": "towards a neighbouring Pd", "isotope": "115In", "quadrupole_coupling_size_MHz": 107, "highest_NQR_line_MHz": 17.6}, "In11": {"Vzz_1e21_V_per_m2": -1.22, "asymmetry": 0.81, "Vzz_axis": "at 54° to its shortest bond (to Pd)", "isotope": "115In", "quadrupole_coupling_size_MHz": 22.7, "highest_NQR_line_MHz": 3.58}}}, "ground_state": {"method": "r²SCAN", "program": "our DFT code", "energy_above_hull_meV_per_atom": 0, "magnetic_order_without_4f_moments": "none"}, "notes_on_the_results": {"notes": ["In 10²¹ V/m², Vzz comes out as +8.39 (asymmetry 0.47) at Sm1 and +10.6 (asymmetry 0.37) at Sm2. That isn't given as a value, since the 4f electrons are frozen as a round shell, which leaves out their own gradient.", "At In11, a coarser mesh of k-points changes the gradient by 23%.", "By Löwdin's projections, In1's p orbital along the axis of Vzz holds 0.65 electrons, and the two across it 0.75 each on average; In3's p orbital along the axis of Vzz holds 0.78 electrons, and the two across it 0.65 each on average; In9's p orbital along the axis of Vzz holds 0.76 electrons, and the two across it 0.56 each on average. These counts move charge from anions to cations, so they compare only between sites with like neighbours, and to about 0.03 electron. In our tests an imbalance of under 0.2 electron followed the gradient poorly.", "The gradient at Pd1, Pd2, Pd3, Pd4 and Pd5 is what is left of large parts that cancel. In our repeats of gradients over 0.3 × 10²¹ V/m² that passed our other checks, our DFT code's and VASP's sizes differed by over a quarter at 3 of 36 sites of Pd and 12 of 55 of Pt.", "At Pd1, Pd2, Pd3, Pd4 and Pd5, a coarser mesh of k-points may change the gradient by up to a quarter, or by 0.04 × 10²¹ V/m² where it is small.", "Where the asymmetry is near 1, Vzz's sign and axis say little."]}, "run_times": {"this_property": ["Our DFT code, r²SCAN single point with electric field gradients, 2 runs (35 atoms): 65 s (144 k-points) and 65 s (81 k-points) on 16 vCPUs.", "Our DFT code, r²SCAN single point (35 atoms, 135 k-points): 1.7 min on 16 vCPUs (AMD EPYC).", "Together these used 62 vCPU-minutes."]}}